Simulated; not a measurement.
{"formula": "NiAl4", "space_group": "C2/c", "property": "orbital make-up of the electronic states", "method": {"name": "r²SCAN, with Löwdin's projections of the states", "program": "our DFT code", "known_error": "In our tests on 61 crystals, our DFT code and VASP agreed within 0.05 eV on a centre and 1 point on a share nine times in ten, but another choice of orbitals often changes a share by 10 to 60% of itself, and typically moves a centre by 0.1 eV, or by 0.3 for an early metal's d and 0.7 for a metal's p."}, "notes": ["Our DFT code projects the states on free atoms' orbitals, made orthogonal by Löwdin's method, and our own script averages over energy, so counts and shares are approximate.", "A shell's centre is the mean energy of the middle 80% of its filled states, over all its element's atoms, and its marks are the means around their 10% and 90% points. Its count includes its share of the bonds, so a formally empty shell has one too.", "Energies are from the Fermi level, and states are counted down to −12 eV, or −17 for Al 3p. A shell may have gaps between its marks, so its centre is a mean and needn't be a level. Weight in a distant band can pull a mark far out, and the centre too.", "Densities of states are of both spins, and are converged to about 5%, except beside narrow peaks and in dips. Those at the Fermi level are averaged over about 0.1 eV, so beside a steep edge they take in its tail.", "The rest of the states lies in shells that aren't named, such as most elements' outer s, or in no orbital, as between the atoms. Most metals' empty p shells aren't projected on, so their neighbours' counts and shares take in part of that weight."], "structure": {"cell": {"a": 12.273, "b": 11.606, "c": 8.551, "beta": 132.85}, "sites": [["Ni", "4e", 0, 0.2311, 0.25], ["Ni", "8f", 0.2044, 0.4237, 0.1116], ["Al", "4c", 0.25, 0.25, 0], ["Al", "4e", 0, 0.6185, 0.25], ["Al", "8f", 0.018, 0.1835, 0.597], ["Al", "8f", 0.0364, 0.4016, 0.4522], ["Al", "8f", 0.0892, 0.0505, 0.2202], ["Al", "8f", 0.2354, 0.0344, 0.1034], ["Al", "8f", 0.2351, 0.273, 0.3334]], "relaxed_in": "r²SCAN", "starting_structure": "a calculated one from the Alexandria database"}, "values": {"filled_shells": {"Ni 3d": {"electrons_per_atom": 8.9, "centre_eV": -3.04, "lower_mark_eV": -4.3, "upper_mark_eV": -1.8}, "Al 3p": {"electrons_per_atom": 2.2, "centre_eV": -4.53, "lower_mark_eV": -8.9, "upper_mark_eV": -1.2}}, "states_at_the_fermi_level_per_eV_per_atom": 0.32, "mean_states_per_eV_per_atom_in_ranges_from_the_fermi_level": {"−1.5 to 0 eV": 0.27, "−0.3 to 0 eV": 0.3, "0 to 0.3 eV": 0.35, "0 to 1.5 eV": 0.38}, "shares_at_the_fermi_level_percent": {"Al 3p": 50, "Ni 3d": 20, "the rest": 30}, "states_at_the_fermi_level_per_eV_per_atom_of_its_element": {"Ni 3d": 0.32, "Al 3p": 0.2}}, "ground_state": {"method": "r²SCAN", "program": "our DFT code", "energy_above_hull_meV_per_atom": 94, "magnetic_order": "none"}, "notes_on_the_results": {"notes": ["Within 1.5 eV of the Fermi level the density of states, per eV and atom and averaged over about 0.1 eV, is highest (0.41) at the upper end of that range. Within 1.5 eV of the Fermi level it is lowest (0.19) at −0.85 eV."]}, "run_times": {"this_property": ["Our DFT code, r²SCAN single point with density of states (30 atoms, 6×6×6 k-mesh, 11×11×11 k-mesh for the density of states): 3.4 min on 16 vCPUs (Intel Xeon)."]}}